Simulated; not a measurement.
{"formula": "KH2PO4", "space_group": "P2_1/c", "property": "refractive index and optical absorption", "method": {"name": "r²SCAN by independent particles, moved to HSE06's gap, without excitons, local fields, phonons or spin–orbit coupling", "program": "dft", "known_error": "In our tests on 54 crystals with direct gaps over 1.2 eV, it missed the refractive index measured below the gap by 3% on average, while Abbe numbers were about a quarter too high, and absorption near the edge was often only half the measured."}, "notes": ["The onsets share the error of HSE06's gap. In our tests on 19 crystals other than halides to which it gave over 6 eV, HSE06 missed the measured gap, mostly an edge of absorption, by 0.65 eV on average, and was usually too narrow.", "The remaining notes are on the crystal's structure and ground state.", "The gap in r²SCAN is typically 20 to 30% too narrow, by our tests."], "structure": {"cell": {"a": 6.169, "b": 4.479, "c": 13.956, "beta": 92.02}, "sites": [["K", "4e", 0.2339, -0.0076, 0.3709], ["H", "2a", 0, 0, 0], ["H", "2b", 0.5, 0, 0], ["H", "4e", 0.2637, 0.4828, 0.188], ["P", "4e", 0.2603, 0.0224, 0.1256], ["O", "4e", 0.103, 0.1683, 0.0506], ["O", "4e", 0.154, 0.7179, 0.6839], ["O", "4e", 0.3434, 0.2181, 0.6938], ["O", "4e", 0.4611, 0.6032, 0.5764]], "relaxed_in": "r²SCAN", "starting_structure": "a calculated one from the Materials Project"}, "values": {"refractive_index_at_long_wavelengths": 1.52, "electronic_permittivity": 2.3, "refractive_index_at_589_nm": 1.52, "refractive_index_at_589_nm_by_polarisation": {"at 7° from a": 1.51, "nearly perpendicular to the ab plane": 1.53, "along b": 1.54}, "birefringence_at_long_wavelengths": 0.022, "birefringence_at_589_nm": 0.022, "abbe_number": 87, "onset_of_direct_absorption_at_1_per_μm_eV": 8.16, "onset_above_band_gap_eV": 0.85, "onset_of_direct_absorption_at_10_per_μm_eV": 9.14, "direct_absorption_at_589_nm_per_μm": 0, "efficiency_of_an_ideal_solar_cell_0.5_μm_thick_by_direct_absorption_percent": 0.0}, "measured": ["Measured on KH2PO4 (I-42d): electronic permittivity 2.28 (single crystal, at 500 nm, in the basal plane, square of index near 500 nm, not long-wavelength limit).", "Measured on KH2PO4 (I-42d): electronic permittivity 2.16 (single crystal, at 500 nm, along c, square of index near 500 nm, not long-wavelength limit).", "Measured on KH2PO4 (tetragonal, I-42d): refractive index 1.51 (298 K).", "Measured on KH2PO4 (I-42d): refractive index 1.5115 (at 546 nm, in the basal plane, 293 K).", "Measured on KH2PO4 (I-42d): refractive index 1.51 (single crystal, n0).", "Measured on KH2PO4 (KDP, I-42d): refractive index 1.5074 (single crystal, at 633 nm, in the basal plane).", "Measured on KH2PO4 (I-42d): refractive index 1.49 (single crystal).", "Measured on KH2PO4 (I-42d): size of the birefringence 0.0339 (at 1064 nm).", "Measured on KH2PO4 (I-42d): size of the birefringence 0.041 (single crystal, at 589 nm, negative uniaxial)."], "ground_state": {"method": "r²SCAN", "program": "dft", "energy_above_hull_meV_per_atom": 12, "magnetic_order": "none"}, "notes_on_the_results": {"notes": ["Every transition is moved up by 1.11 eV, which makes the least direct gap 7.37 eV, as in HSE06. The band gap in HSE06 is 7.31 eV, and without phonons nothing is absorbed between the two.", "The transition across r²SCAN's least direct gap, at Γ, is weak: its Kane energy 2|p|²/m is 0.12 eV, as a mean over polarisations. The first transition at that point whose mean Kane energy is 1 eV or more lies 1.41 eV higher.", "Direct absorption that is under 1 per μm, but can still matter in a thick piece, begins at the least direct gap of 7.37 eV.", "Some polarisation reaches 1 per μm at 8.06 eV, and at 8.49 eV all of them do, a spread of 0.42 eV. The first polarisation lies at 41° from c and the last at 38° from a, 85° apart.", "Up to 14 eV, the mean ε₂, smoothed by 0.1 eV, has a peak of 2.4 at 11.7 eV.", "The remaining notes are on the crystal's structure and ground state.", "The crystal lies 12 meV per atom above another structure of this formula, a measured one (COD 1008175) in space group Fdd2."]}, "run_times": {"this_property": ["HSE06 single point with band energies (32 atoms, 18 k-points, bands at 7 k-points): 20 s on 16 vCPUs (AMD EPYC).", "r²SCAN single point with independent-particle optics (32 atoms, 48 k-points, 24-point k-mesh for the optics, 173 bands, k·p interpolation between the k-points): 26 s on 16 vCPUs (AMD EPYC).", "r²SCAN single point with independent-particle optics (32 atoms, 48 k-points, 1 k-point for the optics, 62 empty bands): 14 s on 16 vCPUs (AMD EPYC).", "Together these used 16 vCPU-minutes."]}}